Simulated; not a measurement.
{"formula": "KGdAuSe3", "space_group": "Cmcm", "property": "magnetic moments under pressure", "method": {"name": "r²SCAN+rVV10, from cells of slightly less and more volume with the shape and atoms relaxed, at 0 K", "program": "dft", "known_error": "In our tests of r²SCAN on three strongly magnetic metals, the net moment's fall with pressure was within 12% of the measured one in two of them, but three times too small in YFe₂, and in 29 crystals whose d ln m/d ln V was 1 or more, another meta-GGA found no magnetic order in half, and typically differed by a factor of two in the rest."}, "notes": ["The values leave out spin–orbit coupling."], "caution": "Some of these results are doubtful; see the notes after them.", "values": {"log_moment_slope_with_log_volume": 0.21, "hydrostatic_bulk_modulus_GPa": 26.8}, "structure": {"cell": {"a": 4.096, "b": 14.846, "c": 10.621}, "sites": [["K", "4c", 0, 0.2453, 0.25], ["Gd", "4a", 0, 0, 0], ["Au", "4c", 0, 0.5301, 0.25], ["Se", "4c", 0, 0.9198, 0.25], ["Se", "8f", 0, 0.3674, 0.5559]], "relaxed_in": "r²SCAN+rVV10", "starting_structure": "a guess, made by putting other elements into a structure that a learned potential had relaxed, and scaling its cell"}, "ground_state": {"method": "r²SCAN+rVV10", "program": "dft", "energy_above_hull_meV_per_atom": 124, "magnetic_order": "ferromagnetic", "kind_of_order_is_decided_in_this_method": false}, "notes_on_the_results": {"notes": ["With 2% less and more volume (steps of 0.02 in ln V), and the shape and atoms relaxed, in the same magnetic order, the pressure changes by +0.57 and −0.50 GPa, which is a bulk modulus of 26.8 GPa. Each 1% of volume changes a by 0.21%, b by 0.71% and c by 0.09%.", "The integral of the spin density's size, which is 1.28 μB per atom, changes by −0.47% when squeezed and by +0.38% when stretched, so d ln m/d ln V is 0.21. The net moment changes by +0.033 and −0.026 μB per formula unit.", "Its elastic constants didn't settle whether the structure is mechanically stable, and these results are for it with its symmetry kept.", "The remaining notes are on the crystal's structure and ground state.", "The magnetic order is undecided, since the lowest states are too close to rank with confidence.", "r²SCAN+rVV10 can choose the wrong magnetic order in a metal."]}, "run_times": {"this_property": ["r²SCAN+rVV10 relaxation in a fixed cell, 8 runs (12 atoms, 288 k-points, spin-polarised): from 2.0 min (3 steps) to 6.1 min (5 steps) on 16 vCPUs (AMD EPYC), summing to 28 min."]}}